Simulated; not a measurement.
{"formula": "Ca4AsP2", "space_group": "I-42d", "property": "plasma frequency and Fermi velocity", "method": {"name": "r²SCAN", "program": "The DFT code and BoltzTraP2 26.3.1", "known_error": "In our tests on 28 metals, its plasma frequencies missed the measured ones by 13% in the median and were mostly too high, most of all in the magnets Fe and FeSn, at 1.7 and 2.6 times the measured."}, "notes": ["BoltzTraP2 interpolated the bands from 75 irreducible k-points. The sums over the Fermi surface are at 300 K, without spin–orbit coupling. The plasma frequency is Drude's, unscreened. All electrons are taken to have one mean free path λ, which isn't calculated. Correlations that make electrons heavier are left out."], "values": {"plasma_frequency_eV": 1.93, "rms_fermi_velocity_1e5_m_per_s": 2.03, "resistivity_times_mean_free_path_1e-16_ohm_m2": 30.8, "lowest_plasma_frequency_eV": 1.92, "highest_plasma_frequency_eV": 1.94, "resistivity_times_mean_free_path_along_best_axis_1e-16_ohm_m2": 30.3, "resistivity_times_mean_free_path_along_worst_axis_1e-16_ohm_m2": 31.1}, "structure": {"cell": {"a": 8.8, "c": 8.744}, "sites": [["Ca", "16e", 0.0705, 0.1783, 0.3083], ["As", "4a", 0, 0, 0], ["P", "8d", 0.3737, 0.25, 0.125]], "relaxed_in": "r²SCAN", "starting_structure": "a calculated one from the Alexandria database"}, "ground_state": {"method": "r²SCAN", "program": "dft", "energy_above_hull_meV_per_atom": 68, "magnetic_order": "none"}, "notes_on_the_results": {"notes": ["The plasma frequency is 1.92 eV in the ab plane and 1.94 along c, with a root mean square of 1.93. On their own k-mesh, these sums have 0.83 states per eV and atom at the Fermi level.", "The resistivity times λ is 31.1 × 10⁻¹⁶ Ω m² in the ab plane and 30.3 along c, with a harmonic mean of 30.8."]}, "run_times": {"this_property": ["r²SCAN single point with band energies (14 atoms, 5×5×5 k-mesh, bands at 30 k-points): 25 s on 4 vCPUs (AMD EPYC).", "r²SCAN single point with band energies, 2 runs (14 atoms, 5×5×5 k-mesh): 18 s (bands at 75 k-points) and 42 s (bands at 320 k-points) on 16 vCPUs (AMD EPYC).", "BoltzTraP2, band interpolation and Boltzmann transport, 2 runs (14 atoms): 3 s (7 bands, 30 irreducible k-points) and 3 s (6 bands, 75 irreducible k-points) on 4 vCPUs (Intel Xeon).", "Together these used 18 vCPU-minutes."]}}